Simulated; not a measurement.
{"formula": "InSbSe", "space_group": "Cm", "property": "point defect", "of": {"defect": "I on Se's site", "site": ["Se", "2a", 0.8943, 0, 0.2162]}, "method": {"name": "HSE06 supercell at one k-point, with the atoms held where r²SCAN+rVV10 left them after a search in PBEsol, and corrected for its size", "program": "VASP 6.6.1, with our DFT code for the band gap and the permittivities, and pydefect 0.10.1 for the correction"}, "notes": ["Charges from +1 to −1 were calculated, in a supercell of 48 atoms whose images lie 10.6 Å apart. There, at one mean-value k-point, away from Γ, VASP relaxed twelve defect structures with PBEsol, and then, with r²SCAN+rVV10, the best at each charge that the defect held. A relaxation stops, often at its first step in the second functional, once it is predicted to gain under 4 meV more in the first or 8 meV in the second, and that gain is counted. One that runs out of steps may have up to 50 meV left. The size correction (after Kumagai and Oba) uses a static permittivity of 8.2 to 11.4 by axis. Of two sites it is on the one that is lowest at a charge of +1, by 0.06 eV in PBEsol. Its other charges were started only there, and on another site its levels may differ.", "Only the nearest neighbours are listed, so longer bonds may be left out.", "The remaining notes are on the crystal's structure and ground state.", "The gap in r²SCAN+rVV10 is typically 20 to 30% too narrow, by our tests."], "structure": {"cell": {"a": 15.952, "b": 4.063, "c": 6.801, "beta": 114.14}, "sites": [["In", "2a", 0, 0, 0], ["In", "2a", 0.4903, 0, 0.4518], ["Sb", "2a", 0.1882, 0, 0.2714], ["Sb", "2a", 0.6816, 0, 0.5589], ["Se", "2a", 0.4206, 0, 0.7426], ["Se", "2a", 0.8943, 0, 0.2162]], "relaxed_in": "r²SCAN+rVV10", "starting_structure": "a calculated one from the Alexandria database"}, "values": {"host_band_gap_eV": 1.51, "stable_charges": [1, -1], "further_charges_may_be_stable": true, "transition_levels": [{"charges": "+1/-1", "above_valence_band_eV": 1.38, "below_conduction_band_eV": 0.13}]}, "ground_state": {"method": "r²SCAN+rVV10", "program": "our DFT code", "energy_above_hull_meV_per_atom": 29, "magnetic_order": "none"}, "notes_on_the_results": {"notes": ["VASP then ran HSE06 on three of the defect's structures and on the perfect cell, with the atoms held. Those are the states that were stable in r²SCAN or might become so, and the hybrid hasn't tested any other charge. The valence-band top is the perfect cell's highest level, moved by r²SCAN's step from its k-point to the true top, and the gap of 1.5 eV is HSE06's by our DFT code. These values leave out spin–orbit coupling, which narrows the ground state's gap by 0.05 eV.", "As the Fermi level rises through the gap, the defect's charge goes from +1 to −1. (+1/−1) lies 1.38 eV above the valence-band top and 0.13 eV below the conduction-band bottom. It takes more than one electron at once, but there the charge 0 lies 0.08 eV higher, so near that a negative U isn't shown.", "Counting from the valence-band top, the study from r²SCAN+rVV10's energies, in the same gap, has (+1/−1) at 1.27 eV.", "At a charge of +1, it has 3 In at 2.97 Å, where Se had 3 In at 2.65 Å. At a charge of −1, it has 2 In at 2.89 Å, where Se had 3 In at 2.65 Å (of which 1 In is now 4.39 Å away), and one In atom has moved 1.8 Å away from the defect's site."], "on_the_method": {"known_error": "Twenty donors' levels were 0.13 eV from measured ones on average, but the eight deeper than 0.1 eV were 0.3 off and the worst 1.2."}}, "run_times": {"this_property": ["Our DFT code, r²SCAN single point, 2 runs (6 atoms): 10 s (48 k-points) and 21 s (192 k-points) on 4 vCPUs (AMD EPYC).", "Our DFT code, r²SCAN single point with band energies, 3 runs (6 atoms, 48 k-points): from 8 s (bands at 17 k-points) to 13 s (bands at 91 k-points) on 4 vCPUs (AMD EPYC), summing to 30 s.", "Our DFT code, HSE06 single point with band energies (6 atoms, 80 k-points, bands at 6 k-points): 2.9 min on 16 vCPUs (AMD EPYC).", "Our DFT code, r²SCAN single point with band energies (6 atoms, 135 k-points, bands at 4 k-points): 12 s on 4 vCPUs (AMD EPYC).", "Our DFT code, r²SCAN DFPT Γ-point phonons, permittivity and Born charges with their ground state (6 atoms, 80 k-points, 280-point k-mesh for the density and further k-points of its own for the field's response): 49 s on 16 vCPUs (AMD EPYC).", "pydefect, finite-size charge corrections, 13 runs: 2 s each on 4 vCPUs, summing to 26 s.", "Its runs, timed or not, include those on the perfect crystal, and the semilocal search for the defect's structures."]}}